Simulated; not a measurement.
{"formula": "CdS", "space_group": "F-43m", "property": "the elastic constants, and the bulk, shear and Young's moduli", "method": {"name": "small strains, starting from the crystal as relaxed in optB86b-vdW", "program": "VASP 6.6.1", "run_in": "optB86b-vdW", "as_run": ["VASP strained the relaxed crystal, in optB86b-vdW."], "in_general": "The cell is strained slightly along each independent direction, its atoms are relaxed, and the elastic constants are read from the stresses, in the ground state's own method and magnetic order. The moduli are Hill's means for a dense polycrystal at 0 K. They say how a perfect crystal gives at first, and nothing of when it yields or breaks. Our DFT code, VASP or ABINIT gives the forces and stresses, and our own scripts fit the constants to them. Outside our DFT code they also relax the atoms, and they correct VASP's stress for its cutoff."}, "notes": ["VASP strained the relaxed crystal, in optB86b-vdW."], "values": {"bulk_modulus_in_GPa": 59, "shear_modulus_in_GPa": 16, "Young's_modulus_in_GPa": 43}, "structure": {"cell": {"a": 5.866}, "sites": [["Cd", "4a", 0, 0, 0], ["S", "4c", 0.25, 0.25, 0.25]], "relaxed_in": "optB86b-vdW", "starting_structure": "a measured one from the Crystallography Open Database"}, "notes_on_the_results": {"notes": ["Elastic constants in GPa (atoms relaxed under strains of about 1%): C₁₁ = 70.2, C₁₂ = 53.4, C₄₄ = 23.6.", "A polycrystal, by Hill's mean: bulk modulus 59.0 GPa, shear modulus 15.6 GPa, Young's modulus 43.0 GPa, Poisson's ratio 0.38."]}, "run_times": {"this_calculation": ["The learned potential PET-OMat, finite-difference Hessian to precondition DFT's relaxation, 2 runs (2 atoms): 8 to 9 s each on 4 vCPUs (AMD EPYC).", "VASP, optB86b-vdW relaxation in a fixed cell for the elastic constants, 2 runs (2 atoms, 7×7×7 k-mesh, 3 steps): 36 s to 1.8 min each on 16 vCPUs (AMD EPYC).", "Together these used 40 vCPU-minutes."]}}